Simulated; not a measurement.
{"material": "NbNi₃ on Ga₂AsSb(001)", "family": "metallic compounds on III–V and II–VI semiconductors", "design": {"semiconductor": "Ga2AsSb", "face": "(001)", "contact": "NbNi3"}, "name": "NbNi₃ on Ga₂AsSb(001)", "semiconductor": "Ga2AsSb", "semiconductor_face": "(001)", "contact": "NbNi3", "contact_structure": "relaxed from COD 1522733", "contact_space_group": "Pmmn", "spin": "none, so any magnetic order is left out", "terminating_element": null, "segregated_element": null, "method": "Periodic cells of alternating semiconductor and contact, each with two interfaces and its own orientation of the contact, which takes the strain. The learned potential PET-MAD chose each cell's endings and arrangement. Our DFT code then relaxed all but the semiconductor's middle in r²SCAN (PAW, 480 eV). A barrier joins r²SCAN's Fermi level to the bulk's HSE06 band edges through the electrostatic potential in that middle, with spin–orbit coupling in the valence edge. It and the interface energy are means of the cell's two interfaces. The interface energy is against the bulk semiconductor and the strained contact, whose strain energy is the learned potential's, at the chemical potentials given, which are in the middle of any range that is left free, and against the pure element for any added atoms. That with no reservoir has each cell at the potentials that favour it least, of those that the two crystals allow with the difference between the two mixed elements held as given. A relaxation has settled once its forces are under 0.12 eV/Å and the next step promises under 0.03 eV, or once they are under 0.35 eV/Å and two steps have gained under 0.03 eV.", "check_against_measurements": {"summary": "This method failed its comparison with measurements on such contacts. Against 47 published barriers of cleanly laid contacts on III–V crystals, nearly all pure metals and two on an antimony-covered face, it was 0.30 eV off (root mean square), and 0.19 eV too low on average. The difference between two contacts on one crystal was 0.22 eV off, which is worse than the 0.17 eV of predicting none, though the difference between two semiconductors under one metal did beat that. These compounds, the ordered alloys and interface energies are unchecked. So these values are this method's, and aren't known to be a real contact's.", "properties": {}}, "notes": ["arsenic's chemical potential is against its layers as r²SCAN relaxed them, which lie much further apart than in grey arsenic", "every interface is clean and at 0 K; the search lets the outer 3 to 4 Å of each crystal mix, which for a reactive metal can take up most or all of the contact, as that may be only 11 Å thick", "the search is short and can miss the lowest arrangement, and the barriers have no image lowering or band bending", "the k-mesh is shifted to leave out the zone's centre, so states at a band's very edge aren't sampled; a negative barrier means that the Fermi level lies in the band, and its size is rough", "VASP supplied the band edges' small steps from the k-mesh to the true extrema, and the spin–orbit shift", "the two mixed elements' chemical potentials differ as the energies of formation of GaAs and GaSb do, or as nearly as the contact allows", "Ga₂AsSb is an ordered crystal, which stands for the alloy with equal parts", "a parent compound's calculated gap is 0.2 to 0.4 eV too narrow, so this crystal's is probably narrower than the real alloy's"], "caution": "Some of these results are doubtful; see the notes after them.", "electron_barrier_eV": 0.12, "hole_barrier_eV": 0.29, "hse06_band_gap_eV": 0.41, "interface_energy_J_per_m2": 0.93, "interface_energy_with_no_reservoir_J_per_m2": 1.26, "values_are": "means over the cells", "cells_without_a_result": 0, "barrier_standard_error_eV": 0.19, "barrier_standard_error_is": "from the difference between a cell's two interfaces", "chemical_potentials_against_the_elements_eV": {"Ga": -0.2, "As": -0.63, "Sb": -0.2, "Nb": -0.56, "Ni": -0.19}, "cells": [{"contact_face": "(111)", "contact_strains_percent": [0.3, -5.0], "area_angstrom2": 69.7, "formula": "As15Ga37Nb15Ni54Sb16", "electron_barrier_eV": 0.12, "hole_barrier_eV": 0.29, "interface_energy_J_per_m2": 0.93, "rough_electron_barriers_at_the_semiconductors_upper_and_lower_faces_from_the_field_in_its_middle_eV": [0.31, -0.07], "k_mesh": [4, 2, 1], "largest_force_eV_per_angstrom": 0.044, "relaxation_settled": true, "thickest_mixed_layer_angstrom": 2.6, "contact_atoms": 69, "contact_atoms_over_3.6_angstrom_from_the_semiconductors": 30, "structure_from_the_learned_potential": {"lattice_angstrom": [[4.176, 4.176, 0.0], [-8.351, 8.351, 0.0], [-2.595, -0.497, 35.246]], "species": ["Ni", "Ni", "Ni", "Ni", "Nb", "Nb", "Ni", "Ni", "Ni", "Ni", "Ga", "Nb", "Ni", "Ni", "Ni", "Ga", "Ni", "Ga", "Ni", "Ni", "Ga", "Ga", "Ni", "Sb", "Sb", "Sb", "Sb", "Ga", "Ga", "Ga", "Ga", "As", "As", "As", "As", "Ga", "Ga", "Ga", "Ga", "Sb", "Sb", "Sb", "Sb", "Ga", "Ga", "Ga", "Ga", "As", "As", "As", "As", "Ga", "Ga", "Ga", "Ga", "Sb", "Sb", "Sb", "Sb", "Ga", "Ga", "Ga", "Ga", "As", "As", "As", "As", "Ga", "Ga", "Ga", "Ga", "Sb", "Sb", "Sb", "Sb", "Ga", "Ga", "Ga", "Ni", "Ga", "Ga", "As", "As", "Ga", "Ga", "Ni", "Ni", "Ga", "Ni", "Ni", "As", "Ni", "Ni", "Nb", "Nb", "Ni", "Ni", "Ni", "Ni", "Nb", "Nb", "Ni", "Ni", "Ni", "Ni", "Ni", "Ni", "Ni", "Ni", "Nb", "Nb", "Ni", "Ni", "Ni", "Ni", "Nb", "Nb", "Ni", "Ni", "Ni", "Ni", "Ni", "Ni", "Ni", "Ni", "Nb", "Nb", "Ni", "Ni", "Ni", "Ni", "Nb", "Nb", "Ni", "Ni", "Ni", "Ni"], "cartesian_positions_angstrom": [[-3.818, 9.292, -15.112], [-1.798, 2.975, -15.02], [0.691, 3.236, -14.753], [-1.368, 9.452, -14.716], [2.726, 4.793, -14.392], [-3.549, 6.796, -14.375], [-1.025, 7.066, -14.184], [-7.291, 9.236, -14.098], [-5.42, 10.76, -13.683], [-3.4, 4.418, -13.666], [-0.969, 4.761, -13.645], [-2.945, 11.064, -13.441], [-4.987, 8.402, -13.278], [0.973, 6.039, -12.97], [-0.655, 2.437, -12.771], [-2.193, 8.425, -12.578], [-4.944, 6.131, -12.36], [1.391, 3.712, -12.291], [3.832, 4.189, -12.06], [-2.299, 6.077, -11.939], [-6.369, 9.387, -11.713], [-2.376, 3.667, -11.596], [-4.219, 8.312, -11.076], [-3.451, 10.614, -10.569], [-0.233, 6.256, -10.48], [-0.088, 2.123, -10.31], [-4.004, 6.05, -10.112], [-4.15, 8.404, -8.708], [0.011, 4.272, -8.705], [-4.174, 12.457, -8.707], [-0.062, 8.138, -8.56], [-2.136, 8.366, -7.242], [-6.242, 8.405, -7.33], [2.09, 4.166, -7.321], [-2.08, 4.142, -7.291], [-2.106, 6.245, -5.899], [-6.255, 6.313, -5.909], [-6.269, 10.447, -5.906], [2.103, 6.249, -5.905], [0.0, 6.264, -4.326], [-4.176, 6.264, -4.326], [-4.176, 10.439, -4.326], [0.0, 2.088, -4.326], [-4.176, 4.176, -2.748], [-4.176, 8.351, -2.748], [0.0, 0.0, -2.748], [0.0, 4.176, -2.748], [-2.088, 8.351, -1.374], [-6.264, 8.351, -1.374], [2.088, 4.176, -1.374], [-2.088, 4.176, -1.374], [-2.088, 6.264, 0.0], [-6.264, 6.264, 0.0], [-6.264, 10.439, 0.0], [2.088, 6.264, 0.0], [0.0, 6.264, 1.579], [-4.176, 6.264, 1.579], [-4.176, 10.439, 1.579], [0.0, 2.088, 1.579], [-4.176, 4.176, 3.158], [-4.176, 8.351, 3.158], [0.0, 0.0, 3.158], [0.0, 4.176, 3.158], [-2.088, 8.351, 4.531], [-6.264, 8.351, 4.531], [2.088, 4.176, 4.531], [-2.088, 4.176, 4.531], [-2.168, 6.285, 5.918], [-6.207, 6.224, 5.913], [-6.238, 10.476, 5.899], [2.143, 6.251, 5.915], [0.073, 2.197, 7.578], [-0.02, 6.102, 7.403], [-4.157, 10.298, 7.491], [-4.225, 6.429, 7.646], [0.244, 8.267, 8.763], [-3.534, 12.448, 8.851], [0.308, 4.35, 9.385], [-5.688, 6.927, 9.787], [-5.181, 9.178, 9.735], [-1.875, 3.154, 9.903], [2.666, 4.381, 10.314], [-1.657, 8.798, 10.354], [-3.436, 6.9, 10.736], [0.755, 1.35, 11.26], [-3.569, 4.387, 11.248], [-5.514, 10.725, 11.481], [-3.157, 11.034, 11.511], [-0.996, 4.56, 11.561], [2.714, 6.188, 11.956], [0.304, 6.35, 12.014], [-5.371, 8.296, 12.048], [-2.865, 8.534, 12.432], [1.169, 3.81, 12.719], [-5.055, 5.883, 12.765], [-2.553, 6.11, 12.928], [3.71, 4.142, 13.035], [-0.762, 7.713, 13.527], [1.43, 1.447, 13.512], [-2.336, 3.763, 13.661], [-4.421, 10.064, 13.728], [-6.594, 7.44, 14.075], [-0.389, 5.313, 14.09], [-4.131, 7.647, 14.338], [2.13, 5.539, 14.358], [-0.159, 2.894, 14.742], [-2.238, 9.175, 14.802], [2.302, 3.121, 15.049], [-3.939, 5.192, 15.042], [4.29, 4.648, 15.507], [-1.996, 6.732, 15.501], [-5.712, 9.131, 15.721], [0.541, 7.028, 15.705], [-3.814, 10.626, 16.163], [-1.737, 4.346, 16.125], [-5.461, 6.753, 16.355], [0.784, 4.65, 16.356], [-3.498, 8.296, 16.786], [2.764, 6.205, 16.78], [1.072, 2.241, 17.078], [-1.024, 8.499, 17.049], [2.966, 3.735, 17.497], [-3.296, 5.808, 17.478], [-7.076, 8.124, 17.761], [-0.83, 6.02, 17.786], [-5.101, 9.67, 18.203], [1.148, 7.559, 18.188], [-2.573, 9.972, 18.404], [-0.501, 3.699, 18.412], [-4.856, 7.298, 18.857], [1.397, 5.199, 18.848], [-2.357, 7.578, 19.057], [-0.268, 1.336, 19.093], [-0.396, 9.131, 19.415], [1.729, 2.885, 19.515], [-4.159, 11.433, 19.743], [-2.089, 5.157, 19.75]]}, "structure_relaxed_in_r2scan": {"lattice_angstrom": [[4.176, 4.176, 0.0], [-8.351, 8.351, 0.0], [-2.583, -0.512, 35.259]], "species": ["Ni", "Ni", "Ni", "Ni", "Nb", "Nb", "Ni", "Ni", "Ni", "Ni", "Ga", "Nb", "Ni", "Ni", "Ni", "Ga", "Ni", "Ga", "Ni", "Ni", "Ga", "Ga", "Ni", "Sb", "Sb", "Sb", "Sb", "Ga", "Ga", "Ga", "Ga", "As", "As", "As", "As", "Ga", "Ga", "Ga", "Ga", "Sb", "Sb", "Sb", "Sb", "Ga", "Ga", "Ga", "Ga", "As", "As", "As", "As", "Ga", "Ga", "Ga", "Ga", "Sb", "Sb", "Sb", "Sb", "Ga", "Ga", "Ga", "Ga", "As", "As", "As", "As", "Ga", "Ga", "Ga", "Ga", "Sb", "Sb", "Sb", "Sb", "Ga", "Ga", "Ga", "Ni", "Ga", "Ga", "As", "As", "Ga", "Ga", "Ni", "Ni", "Ga", "Ni", "Ni", "As", "Ni", "Ni", "Nb", "Nb", "Ni", "Ni", "Ni", "Ni", "Nb", "Nb", "Ni", "Ni", "Ni", "Ni", "Ni", "Ni", "Ni", "Ni", "Nb", "Nb", "Ni", "Ni", "Ni", "Ni", "Nb", "Nb", "Ni", "Ni", "Ni", "Ni", "Ni", "Ni", "Ni", "Ni", "Nb", "Nb", "Ni", "Ni", "Ni", "Ni", "Nb", "Nb", "Ni", "Ni", "Ni", "Ni"], "cartesian_positions_angstrom": [[-3.826, 9.312, -15.106], [-1.798, 2.983, -15.038], [0.71, 3.26, -14.748], [-1.383, 9.452, -14.706], [2.722, 4.786, -14.379], [-3.547, 6.808, -14.37], [-1.048, 7.082, -14.177], [-7.306, 9.258, -14.102], [-5.421, 10.741, -13.698], [-3.392, 4.414, -13.665], [-0.968, 4.768, -13.659], [-2.948, 11.075, -13.421], [-4.971, 8.39, -13.256], [0.961, 6.03, -12.973], [-0.659, 2.461, -12.787], [-2.179, 8.415, -12.524], [-4.91, 6.094, -12.374], [1.399, 3.692, -12.266], [3.799, 4.207, -12.084], [-2.283, 6.079, -11.932], [-6.376, 9.348, -11.7], [-2.366, 3.666, -11.596], [-4.228, 8.332, -11.058], [-3.455, 10.628, -10.584], [-0.218, 6.241, -10.5], [-0.06, 2.127, -10.326], [-3.972, 6.04, -10.121], [-4.165, 8.415, -8.71], [0.016, 4.264, -8.699], [-4.186, 12.456, -8.7], [-0.059, 8.116, -8.561], [-2.141, 8.362, -7.244], [-6.252, 8.407, -7.315], [2.086, 4.16, -7.301], [-2.078, 4.144, -7.289], [-2.105, 6.244, -5.901], [-6.257, 6.308, -5.908], [-6.268, 10.447, -5.896], [2.105, 6.249, -5.904], [0.0, 6.264, -4.326], [-4.176, 6.264, -4.326], [-4.176, 10.439, -4.326], [0.0, 2.088, -4.326], [-4.176, 4.176, -2.748], [-4.176, 8.351, -2.748], [0.0, 0.0, -2.748], [0.0, 4.176, -2.748], [-2.088, 8.351, -1.374], [-6.264, 8.351, -1.374], [2.088, 4.176, -1.374], [-2.088, 4.176, -1.374], [-2.088, 6.264, 0.0], [-6.264, 6.264, 0.0], [-6.264, 10.439, 0.0], [2.088, 6.264, 0.0], [0.0, 6.264, 1.579], [-4.176, 6.264, 1.579], [-4.176, 10.439, 1.579], [0.0, 2.088, 1.579], [-4.176, 4.176, 3.158], [-4.176, 8.351, 3.158], [0.0, 0.0, 3.158], [0.0, 4.176, 3.158], [-2.088, 8.351, 4.531], [-6.264, 8.351, 4.531], [2.088, 4.176, 4.531], [-2.088, 4.176, 4.531], [-2.175, 6.289, 5.918], [-6.205, 6.217, 5.915], [-6.237, 10.482, 5.896], [2.146, 6.248, 5.921], [0.073, 2.173, 7.584], [-0.018, 6.103, 7.383], [-4.17, 10.271, 7.464], [-4.238, 6.434, 7.651], [0.237, 8.26, 8.762], [-3.496, 12.401, 8.839], [0.326, 4.37, 9.358], [-5.654, 6.963, 9.82], [-5.19, 9.215, 9.729], [-1.863, 3.15, 9.892], [2.692, 4.378, 10.298], [-1.658, 8.832, 10.344], [-3.403, 6.889, 10.736], [0.736, 1.39, 11.282], [-3.572, 4.402, 11.227], [-5.521, 10.729, 11.494], [-3.174, 11.066, 11.51], [-0.989, 4.588, 11.532], [2.692, 6.2, 11.924], [0.301, 6.366, 11.988], [-5.391, 8.303, 12.051], [-2.878, 8.562, 12.417], [1.163, 3.815, 12.732], [-5.048, 5.893, 12.775], [-2.561, 6.107, 12.941], [3.713, 4.15, 13.031], [-0.748, 7.708, 13.518], [1.448, 1.443, 13.532], [-2.327, 3.747, 13.656], [-4.404, 10.076, 13.747], [-6.589, 7.45, 14.078], [-0.396, 5.329, 14.075], [-4.109, 7.649, 14.361], [2.133, 5.536, 14.36], [-0.149, 2.896, 14.756], [-2.221, 9.171, 14.792], [2.307, 3.111, 15.083], [-3.928, 5.184, 15.058], [4.284, 4.647, 15.51], [-1.989, 6.731, 15.517], [-5.713, 9.128, 15.726], [0.549, 7.028, 15.706], [-3.806, 10.617, 16.169], [-1.72, 4.333, 16.127], [-5.453, 6.753, 16.36], [0.796, 4.65, 16.365], [-3.481, 8.309, 16.789], [2.772, 6.202, 16.801], [1.073, 2.239, 17.098], [-1.006, 8.501, 17.068], [2.97, 3.733, 17.5], [-3.289, 5.814, 17.486], [-7.072, 8.111, 17.778], [-0.827, 6.008, 17.795], [-5.095, 9.662, 18.209], [1.169, 7.557, 18.202], [-2.57, 9.972, 18.427], [-0.496, 3.713, 18.437], [-4.85, 7.283, 18.87], [1.407, 5.19, 18.852], [-2.342, 7.578, 19.073], [-0.26, 1.338, 19.094], [-0.369, 9.121, 19.437], [1.743, 2.879, 19.53], [-4.149, 11.43, 19.758], [-2.076, 5.174, 19.778]]}}], "notes_on_the_results": {"notes": ["at electron barriers under 0.19 eV the Fermi level is inside r²SCAN's own conduction band, whose electrons may hold the barrier up", "in its cell the two crystals have mixed, so the interface isn't abrupt: the barrier there is that of the mixed layer found, and not of the contact's own crystal and face, and the interface energy includes the heat of that reaction, as far as this thin cell and short search let it go", "the search could add or remove atoms at the chemical potentials given, as if from a reservoir, and the interface energy includes what that gained; had the two crystals been their only source, with pure elements left over or the alloy's proportions shifted, the same cells would give 1.26 J/m², or less if those elements reacted in turn", "along (001) this ordered alloy is a stack of pure planes, and the search tried only three of each face's four endings, so which parent compound's layer meets the contact, and a surplus of up to a plane, may come from that limit or from only a slight preference"]}, "run_times": ["structure search with the learned potential PET-MAD (137 atoms): 988 s on 16 vCPUs (AMD EPYC).", "r²SCAN relaxation in our DFT code (137 atoms): 149 s on 16 vCPUs (AMD EPYC).", "r²SCAN single point in our DFT code (137 atoms): 831 s on 16 vCPUs (AMD EPYC)."]}